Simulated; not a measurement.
{"material": "amorphous SiO₂/largely crystalline HfO₂ with an oxide layer of 75% Sr and 25% La", "family": "dipole layers between amorphous silica and largely crystalline hafnia", "design": {"dopant": "La", "codopant": "Sr", "share": 75}, "added_cations_1e14_per_cm2": {"La": 1.81, "Sr": 5.44}, "method": "Learned potentials made this structure. NEP89 quenched the two films, and PET-MAD relaxed them, and then, with every mass set to 25 u, melted the middle of the stack at 5000 K, held it at 3200 K for 4.5 ps, cooled it to 1400 K in 9 ps and then to 100 K, and relaxed it. r²SCAN at 500 eV (PAW, Γ point, dipole correction) then relaxed it for up to 12 steps, towards 0.12 eV/Å. Atoms tagged 0 stayed where the potentials put them, and those tagged 2 moved as one body. The undoped stacks' and crystalline oxides' values were calculated beforehand in the DFT code, with the same PAW files. A threshold shift is the vacuum step of a blank, which is the same stack with a layer of HfO₂, less this stack's.", "check_against_measurements": "This method missed its check: for six elements, differences between mean shifts were 0.32 V off, where 0.25 was allowed and predicting no change gives 0.44. That supports a large change's direction, and not its size. The other quantities are unchecked. Measured with Sr alone, in other stacks: the most negative of five caps of unknown dose (Kirsch et al., Applied Physics Letters, 2008), whose shifts were 0.25 to 0.6 V in size (Sivasubramani et al., VLSI Symposium 2007).", "limits": "There is no silicon channel, gate metal or fixed charge, and the layer was put at the interface by hand. The potentials have no explicit long-range electrostatics. PET-MAD's energies favour large dipoles more than r²SCAN's do, so it probably exaggerates differences between layers. The slab's free faces can set its gap. The melt's height is fixed by an assumed volume for each oxide, which the added thickness mostly repeats.", "note": "This is one small glass. Its step scatters from glass to glass by 0.6 to 1.2 V, depending on the layer, so only the mean of many is a prediction. A state's shares are as the DFT code divides it among the atoms, and another division would give other shares.", "zero_of_the_shifts": "The blank only adds HfO₂ to HfO₂, which should shift nothing, yet its vacuum step lies 0.26 ± 0.05 V from that of the stack with no layer, for an unknown cause. So the zero of these shifts is unsure by about that much, and those from the blank were mostly more negative than the measured ones.", "threshold_shift_of_all_cells_V": {"mean": -1.017, "standard_error": 0.077, "cells": 128, "mean_from_the_stack_with_no_layer": -0.752}, "r2SCAN": {"vacuum_step_hafnia_less_silica_eV": -0.365, "slab_gap_eV": 3.897, "highest_filled_state_shares": {"O": 0.94, "Si": 0.01, "Hf": 0.03, "Sr": 0.02, "La": 0.01}, "lowest_empty_state_shares": {"O": 0.41, "Si": 0.0, "Hf": 0.58, "Sr": 0.0, "La": 0.0}, "threshold_shift_V": -0.924, "largest_force_left_eV_per_angstrom": 0.401, "dopants": {"La": {"effective_coordination_number": 5.43, "oxygen_bond_angstrom": 2.436, "share_of_its_oxygens_on_Si": 0.83, "share_of_its_oxygens_on_Hf": 0.42}, "Sr": {"effective_coordination_number": 5.43, "oxygen_bond_angstrom": 2.573, "share_of_its_oxygens_on_Si": 0.41, "share_of_its_oxygens_on_Hf": 0.62}}, "Si_O_Si_bridges": 42, "oxygens_on_one_Si": 13, "O_O_bonds": 0}, "structure_from_the_learned_potentials": {"cell_angstrom": [10.5, 10.5, 29.0], "elements": "O O O Si O Si Si Si Si O O O Si O O Si O O Si O Si O O Si O Si O Si O Si O O O O O Si O O Si O Si O O O O O O Si O O O O O O O Si O Si Si Si Si O Si O O O O O Si O O O O Hf O Hf Hf O O O O O O O O O Hf Hf O O O Hf O Hf O O O O Hf O Hf O O O Hf O Hf Hf O O O O Hf Hf Hf O Hf Hf O Hf O O O Hf Hf Hf O O O Hf O Hf O O O O O O O O Hf O O O O O Sr Sr Sr O O O O La Sr La O Sr Sr O O", "tags": "10100111100101111100001100001000111111010101001000010001111010110101010022122122122221112121112222212211211121221221111211112212122111212111122211111111111111111", "positions_angstrom": [[1.145, 1.761, 9.539], [8.64, 5.703, 7.506], [3.102, 8.187, 10.551], [5.654, 4.928, 6.696], [6.681, 10.021, 8.806], [5.982, 0.973, 9.11], [10.449, 5.649, 14.78], [1.056, 0.417, 15.559], [1.693, 4.869, 9.214], [6.353, 4.644, 8.143], [8.553, 8.902, 7.388], [1.354, 2.056, 12.141], [1.719, 0.686, 8.487], [8.376, 9.878, 12.587], [5.968, 6.641, 11.482], [9.551, 9.379, 11.598], [4.592, 0.698, 9.876], [9.934, 7.807, 11.757], [2.967, 1.622, 5.918], [2.766, 3.223, 5.607], [8.082, 9.222, 8.885], [2.188, 3.916, 7.976], [7.468, 7.874, 9.736], [1.727, 0.508, 12.559], [8.873, 7.211, 5.359], [7.969, 4.474, 8.353], [9.904, 9.843, 5.347], [2.728, 4.519, 6.561], [1.431, 6.291, 14.794], [0.227, 0.651, 5.888], [0.451, 7.987, 6.728], [4.494, 1.259, 5.425], [9.492, 2.3, 11.02], [9.203, 9.735, 9.962], [8.327, 4.347, 9.9], [3.415, 7.189, 9.314], [0.496, 10.11, 12.023], [5.014, 7.26, 9.085], [8.563, 2.838, 5.965], [3.13, 10.438, 11.937], [8.208, 5.837, 5.935], [6.997, 1.946, 9.994], [2.876, 1.287, 7.512], [7.563, 3.602, 12.165], [8.455, 3.114, 7.579], [5.592, 3.574, 5.831], [10.034, 0.692, 15.175], [9.53, 8.482, 6.174], [0.432, 0.506, 7.504], [6.58, 5.996, 5.888], [1.726, 0.815, 5.226], [10.497, 4.282, 15.717], [4.114, 5.325, 6.822], [0.811, 6.047, 8.515], [7.326, 1.817, 5.55], [5.932, 7.785, 10.321], [6.883, 6.298, 13.756], [3.699, 9.866, 10.475], [5.383, 6.308, 13.076], [1.43, 6.865, 7.263], [7.99, 2.955, 10.793], [1.761, 5.754, 6.112], [0.588, 2.553, 10.787], [0.902, 4.124, 10.415], [8.563, 4.352, 5.279], [2.927, 5.717, 9.872], [5.712, 1.647, 7.663], [2.426, 10.062, 9.36], [5.797, 2.002, 6.092], [5.285, 9.149, 10.955], [2.737, 7.598, 7.893], [9.898, 2.016, 5.584], [8.156, 3.049, 21.961], [9.63, 10.048, 23.345], [3.083, 2.966, 18.469], [9.632, 3.048, 23.345], [1.792, 8.298, 22.242], [3.058, 10.151, 18.114], [0.426, 4.796, 23.713], [2.906, 6.548, 21.958], [2.197, 1.109, 20.214], [5.627, 6.55, 21.764], [8.485, 1.299, 23.774], [3.233, 4.798, 23.772], [8.154, 6.551, 21.962], [4.931, 1.198, 19.516], [4.993, 3.459, 19.628], [7.12, 6.194, 15.934], [0.425, 8.298, 23.716], [4.086, 2.866, 15.59], [5.626, 10.048, 21.764], [1.242, 8.944, 18.222], [7.688, 0.968, 19.98], [6.14, 6.728, 19.516], [0.379, 3.047, 21.757], [5.674, 1.297, 23.721], [2.908, 3.048, 21.957], [8.485, 8.3, 23.774], [4.38, 3.047, 23.348], [6.336, 1.796, 14.02], [7.043, 1.299, 22.249], [3.232, 1.299, 23.771], [2.045, 8.487, 20.133], [6.3, 7.058, 17.645], [7.044, 4.799, 22.248], [10.332, 3.353, 18.486], [2.908, 6.62, 19.642], [3.802, 10.127, 19.983], [0.376, 10.047, 21.759], [2.323, 7.167, 17.82], [0.377, 6.548, 21.759], [8.486, 4.8, 23.773], [5.705, 3.59, 14.574], [7.041, 8.299, 22.251], [1.795, 4.796, 22.242], [1.73, 5.138, 20.119], [8.843, 9.726, 19.656], [8.994, 3.736, 16.931], [4.424, 5.387, 19.203], [4.376, 10.047, 23.349], [7.44, 8.219, 20.165], [6.712, 4.779, 20.112], [10.105, 5.151, 13.264], [3.961, 1.686, 17.136], [1.794, 1.298, 22.242], [9.63, 6.548, 23.345], [4.578, 8.148, 19.627], [5.674, 4.797, 23.718], [5.299, 5.388, 15.793], [4.377, 6.546, 23.348], [5.629, 3.047, 21.764], [1.182, 1.938, 18.678], [9.266, 6.702, 15.295], [8.186, 1.934, 16.997], [3.232, 8.298, 23.77], [0.095, 0.194, 18.758], [0.425, 1.299, 23.713], [1.963, 0.408, 14.172], [8.298, 5.401, 17.624], [10.001, 8.151, 18.788], [6.86, 1.09, 18.125], [2.904, 10.048, 21.958], [8.154, 10.049, 21.961], [5.673, 8.298, 23.723], [6.895, 8.333, 15.434], [1.039, 9.415, 16.235], [6.034, 9.965, 13.305], [4.701, 8.501, 16.684], [1.952, 7.189, 12.621], [4.857, 4.768, 13.138], [4.352, 7.463, 13.487], [1.763, 1.463, 16.655], [5.725, 2.909, 17.916], [8.455, 6.009, 12.032], [8.728, 2.231, 13.84], [8.898, 9.092, 15.894], [7.612, 4.105, 15.317], [2.906, 5.023, 16.294], [9.812, 5.692, 19.639], [5.416, 0.338, 16.87], [7.914, 9.824, 17.928]]}, "structure_after_r2SCAN": {"cell_angstrom": [10.5, 10.5, 29.0], "elements": "O O O Si O Si Si Si Si O O O Si O O Si O O Si O Si O O Si O Si O Si O Si O O O O O Si O O Si O Si O O O O O O Si O O O O O O O Si O Si Si Si Si O Si O O O O O Si O O O O Hf O Hf Hf O O O O O O O O O Hf Hf O O O Hf O Hf O O O O Hf O Hf O O O Hf O Hf Hf O O O O Hf Hf Hf O Hf Hf O Hf O O O Hf Hf Hf O O O Hf O Hf O O O O O O O O Hf O O O O O Sr Sr Sr O O O O La Sr La O Sr Sr O O", "tags": "10100111100101111100001100001000111111010101001000010001111010110101010022122122122221112121112222212211211121221221111211112212122111212111122211111111111111111", "positions_angstrom": [[1.125, 1.746, 9.542], [8.64, 5.703, 7.506], [3.119, 8.163, 10.526], [5.654, 4.928, 6.696], [6.681, 10.021, 8.806], [5.985, 0.972, 9.1], [10.369, 5.299, 14.471], [1.057, 0.22, 15.296], [1.697, 4.863, 9.202], [6.353, 4.644, 8.143], [8.553, 8.902, 7.388], [1.353, 2.025, 12.124], [1.719, 0.686, 8.487], [8.466, 9.493, 12.618], [5.917, 6.591, 11.348], [9.655, 9.22, 11.538], [4.592, 0.679, 9.825], [10.123, 7.663, 11.615], [2.967, 1.622, 5.918], [2.766, 3.223, 5.607], [8.082, 9.222, 8.885], [2.188, 3.916, 7.976], [7.475, 7.856, 9.694], [1.761, 0.459, 12.45], [8.873, 7.211, 5.359], [7.969, 4.474, 8.353], [9.904, 9.843, 5.347], [2.728, 4.519, 6.561], [1.351, 5.898, 14.604], [0.227, 0.651, 5.888], [0.451, 7.987, 6.728], [4.494, 1.259, 5.425], [9.472, 2.325, 11.026], [9.212, 9.689, 9.965], [8.34, 4.353, 9.891], [3.431, 7.184, 9.287], [0.508, 10.092, 11.918], [5.016, 7.271, 8.988], [8.563, 2.838, 5.965], [3.174, 10.464, 11.832], [8.208, 5.837, 5.935], [7.009, 1.938, 9.967], [2.876, 1.287, 7.512], [7.456, 3.62, 12.116], [8.455, 3.114, 7.579], [5.592, 3.574, 5.831], [10.085, 0.523, 14.796], [9.53, 8.482, 6.174], [0.432, 0.506, 7.504], [6.58, 5.996, 5.888], [1.726, 0.815, 5.226], [10.184, 3.996, 15.456], [4.114, 5.325, 6.822], [0.811, 6.047, 8.515], [7.326, 1.817, 5.55], [5.931, 7.768, 10.235], [6.657, 5.819, 13.523], [3.712, 9.838, 10.412], [5.204, 6.131, 12.83], [1.43, 6.865, 7.263], [7.966, 2.967, 10.78], [1.761, 5.754, 6.112], [0.577, 2.549, 10.794], [0.934, 4.114, 10.411], [8.563, 4.352, 5.279], [2.943, 5.708, 9.85], [5.712, 1.647, 7.663], [2.428, 10.03, 9.309], [5.797, 2.002, 6.092], [5.298, 9.121, 10.89], [2.737, 7.598, 7.893], [9.898, 2.016, 5.584], [8.33, 2.644, 21.407], [9.803, 9.643, 22.791], [3.165, 2.659, 18.053], [9.805, 2.644, 22.791], [1.966, 7.893, 21.688], [3.198, 9.712, 17.558], [0.599, 4.392, 23.159], [3.079, 6.143, 21.404], [2.345, 0.71, 19.672], [5.8, 6.145, 21.21], [8.658, 0.895, 23.22], [3.407, 4.394, 23.218], [8.328, 6.147, 21.407], [5.028, 0.76, 18.832], [5.118, 3.109, 19.124], [6.962, 6.038, 15.615], [0.598, 7.894, 23.162], [4.118, 2.599, 15.197], [5.799, 9.644, 21.21], [1.326, 8.65, 17.774], [7.709, 0.582, 19.422], [6.362, 6.318, 18.88], [0.552, 2.643, 21.203], [5.847, 0.893, 23.166], [3.081, 2.644, 21.403], [8.658, 7.896, 23.22], [4.553, 2.642, 22.794], [6.384, 1.727, 13.689], [7.216, 0.895, 21.695], [3.406, 0.894, 23.217], [2.17, 8.128, 19.612], [6.058, 7.061, 17.118], [7.218, 4.394, 21.693], [10.263, 3.159, 18.136], [3.107, 6.284, 19.118], [3.959, 9.671, 19.438], [0.55, 9.642, 21.204], [2.406, 6.862, 17.336], [0.55, 6.144, 21.205], [8.659, 4.396, 23.219], [5.651, 3.491, 14.155], [7.214, 7.895, 21.697], [1.968, 4.392, 21.688], [1.926, 4.761, 19.561], [8.928, 9.403, 19.089], [8.737, 3.564, 16.791], [4.592, 5.032, 18.621], [4.55, 9.643, 22.794], [7.596, 7.82, 19.598], [6.823, 4.332, 19.588], [10.144, 4.8, 12.928], [4.005, 1.331, 16.706], [1.967, 0.894, 21.687], [9.804, 6.144, 22.791], [4.705, 7.737, 19.289], [5.848, 4.393, 23.164], [5.125, 5.225, 15.467], [4.551, 6.142, 22.794], [5.802, 2.643, 21.209], [1.194, 1.754, 18.379], [9.147, 6.398, 14.742], [8.219, 1.699, 16.545], [3.406, 7.894, 23.216], [0.182, -0.064, 18.346], [0.598, 0.894, 23.159], [2.091, 0.296, 14.03], [8.028, 5.363, 17.44], [10.115, 7.838, 18.33], [6.886, 0.661, 17.536], [3.078, 9.644, 21.404], [8.327, 9.645, 21.407], [5.846, 7.894, 23.169], [6.886, 8.078, 14.861], [1.031, 9.162, 15.807], [5.975, 9.952, 13.238], [4.378, 8.105, 15.846], [1.99, 6.633, 12.398], [4.506, 4.665, 12.77], [4.264, 7.322, 13.363], [1.746, 1.228, 16.414], [5.831, 2.564, 17.413], [8.432, 6.017, 12.03], [8.788, 2.268, 13.784], [8.938, 8.852, 15.129], [7.444, 3.946, 15.165], [2.867, 4.597, 16.069], [9.994, 5.514, 19.168], [5.451, 0.019, 16.174], [8.083, 9.517, 17.308]]}, "run_times": ["melt and quench of 2 cells with the learned potential PET-MAD, 64 runs (161 atoms): 2,054 to 5,359 s each on 4 vCPUs (AMD EPYC, Intel Xeon).", "r²SCAN relaxation, 128 runs (161 atoms): 134 to 1,491 s each on 16 vCPUs (AMD EPYC, Intel Xeon).", "HSE06 single point, 4 runs (161 atoms): 350 to 534 s each on 16 vCPUs (AMD EPYC)."]}